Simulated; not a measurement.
{"formula": "Bi4Ge3O12", "space_group": "I-43d", "property": "the elastic constants, and the bulk, shear and Young's moduli", "method": {"name": "small strains, starting from the crystal as relaxed in SCAN", "program": "VASP 6.6.1", "run_in": "SCAN", "as_run": ["VASP strained the relaxed crystal, in SCAN."], "in_general": "The cell is strained slightly along each independent direction, its atoms are relaxed, and the elastic constants are read from the stresses, in the ground state's own method and magnetic order. The moduli are Hill's means for a dense polycrystal at 0 K. They say how a perfect crystal gives at first, and nothing of when it yields or breaks. Our DFT code, VASP or ABINIT gives the forces and stresses, and our own scripts fit the constants to them. Outside our DFT code they also relax the atoms, and they correct VASP's stress for its cutoff."}, "notes": ["VASP strained the relaxed crystal, in SCAN."], "values": {"bulk_modulus_in_GPa": 61, "shear_modulus_in_GPa": 45, "Young's_modulus_in_GPa": 109}, "structure": {"cell": {"a": 10.509}, "sites": [["Bi", "16c", 0.0854, 0.0854, 0.0854], ["Ge", "12a", 0.375, 0, 0.25], ["O", "48e", 0.0391, 0.1245, 0.6788]], "relaxed_in": "SCAN", "starting_structure": "a measured one from the Crystallography Open Database"}, "notes_on_the_results": {"notes": ["Elastic constants in GPa (atoms relaxed under strains of about 1%): C₁₁ = 125, C₁₂ = 28.7, C₄₄ = 43.8.", "A polycrystal, by Hill's mean: bulk modulus 60.7 GPa, shear modulus 45.4 GPa, Young's modulus 109 GPa, Poisson's ratio 0.20."]}, "run_times": {"this_calculation": ["The learned potential PET-OMat, finite-difference Hessian to precondition DFT's relaxation, 3 runs (38 atoms): 10 to 14 s each on 4 vCPUs (Intel Xeon), summing to 37 s.", "VASP, SCAN relaxation in a fixed cell for the elastic constants, 3 runs (38 atoms, 32 k-points): from 20 min (2 steps) to 53 min (5 steps) on 16 vCPUs, summing to 1.9 h.", "Together these used 31 vCPU-hours."]}}